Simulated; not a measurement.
{"material": "amorphous Hf₈₈Mg₁₂ oxide", "family": "amorphous high-κ oxides", "design": {"base": "Hf", "second": "Mg", "second_percent": 12, "third": null, "third_percent": 0, "fourth": null, "fourth_percent": 0, "nitrogen": 0}, "nominal_atomic_percent": {"Hf": 30.56, "Mg": 4.17, "O": 65.28}, "method": "One cell of this glass, which learned potentials quenched from the melt and DFT then relaxed. One cell's values scatter about the glass's. Springs kept the hot anions from pairing. So fast a quench leaves more disorder than a real glass has, and the composition may really crystallise or unmix. VASP then calculated the cells in r²SCAN+rVV10 at one k-point, without spin. A cell counts as relaxed if no force is over 0.15 eV/Å. A learned potential proposes how the ions follow a strain or a field, and directions in which it slides are pinned. That can leave one cell's modulus a fifth too high. The moduli are Voigt's averages, an upper bound. Neighbours are counted within 1.32 times the cation's usual distance to its three nearest anions, and their means are over the cations. The mean bond length averages each kind of bond's median. The formation energy is from the elements' crystals and molecules, whose runs had their own cutoff and k-meshes, with no correction. The electrons' responses are plain r²SCAN's. The spectrum is of independent electrons on a finer mesh, with the empty bands raised by HSE06's shift. Tauc's line is fitted where α is 30,000 to 200,000 per cm, and no gap is given where it ends well below the cells' lowest transitions. The index is at 633 nm, from ε∞ in a finite field, with that spectrum's dispersion.", "check_against_measurements": {"summary": "Against measurements on dense films and bulk glasses of oxides and oxynitrides, this method's mean error, and its root-mean-square error in a change, were: density 1% low and 5% (45 cases); Young's modulus 18% low and 21% (29 cases); index 1% high and 3% (34 cases); dielectric constant κ 3% low and 37% (76 cases); Tauc gap 13% low and 23% (31 cases, and 1 with no value). Over amorphous materials of all sorts, they were 1% high and 2% for 50 bond lengths, and 1% high and 13% for 53 coordination numbers. No formation energy or thermal conductivity was compared.", "properties": {"density": {"bar": "met", "least_change_taken_as_resolved": "12%"}, "Young's modulus": {"bar": "missed, with an error in a change of 21% (23% among films), against a bar of 11% and 64% for predicting no change", "least_change_taken_as_resolved": "26%"}, "refractive index": {"bar": "missed, with an error in a change of 4.1% among films, against a bar of 3.5% and 19% for predicting no change", "least_change_taken_as_resolved": "7%"}, "dielectric constant κ": {"bar": "missed, with an error in a change of 37% (45% among films), against a bar of 15% and 90% for predicting no change", "least_change_taken_as_resolved": "57%"}, "Tauc gap": {"bar": "missed, with an error in a change of 23%, against a bar of 9% and 39% for predicting no change", "least_change_taken_as_resolved": "26%"}, "mean bond length": {"bar": "missed, with an error in a change of 2.7% among films, against a bar of 2% and 22% for predicting no change", "least_change_taken_as_resolved": "4%"}, "mean coordination number": {"bar": "missed, with an error in a change of 13% (15% among films), against a bar of 10% and 69% for predicting no change", "least_change_taken_as_resolved": "17%"}}}, "atoms_in_the_cell": {"Hf": 30, "Mg": 4, "O": 64}, "density_g_per_cm3": 8.905, "youngs_modulus_gpa": 148.48, "mean_coordination": 6.294, "mean_bond_length_angstrom": 2.107, "formation_energy_ev_per_atom": -3.642, "static_dielectric_constant": 16.846, "refractive_index": 2.05, "tauc_gap_ev": 5.405, "bulk_modulus_gpa": 137.053, "shear_modulus_gpa": 56.266, "electronic_dielectric_constant": 4.083, "hse06_gap_between_levels_at_gamma_ev": 5.164, "failures": [], "structure_from_the_learned_potential": {"cubic_cell_side_angstrom": 10.675, "positions_angstrom": {"Hf": [[4.449, 8.088, 8.001], [2.526, 3.718, 4.635], [7.884, 5.32, 4.251], [4.989, 2.335, 0.955], [0.239, 0.544, 4.447], [5.44, 2.236, 4.126], [4.805, 3.151, 7.357], [3.326, 5.663, 2.351], [10.552, 7.412, 7.663], [2.014, 2.3, 9.537], [2.995, 0.646, 6.07], [7.397, 10.533, 0.953], [2.429, 7.913, 5.341], [10.175, 3.197, 6.402], [8.323, 2.277, 2.916], [7.633, 5.531, 7.678], [2.327, 5.36, 7.718], [9.891, 7.734, 0.218], [2.988, 0.234, 3.004], [7.734, 8.635, 8.477], [4.582, 0.208, 9.106], [9.499, 7.96, 4.296], [4.882, 5.266, 10.11], [10.651, 0.68, 0.712], [10.311, 0.525, 8.22], [2.327, 8.301, 0.35], [6.049, 7.288, 1.78], [0.04, 5.506, 2.459], [7.199, 0.927, 6.4], [7.961, 4.656, 0.691]], "Mg": [[10.323, 4.229, 9.599], [4.722, 5.841, 5.038], [7.541, 2.294, 9.627], [6.636, 7.834, 5.803]], "O": [[0.331, 5.445, 8.138], [1.688, 6.614, 1.497], [2.561, 6.28, 4.312], [0.33, 2.722, 8.279], [7.264, 1.111, 4.457], [9.025, 0.472, 2.017], [5.844, 4.617, 8.274], [7.591, 7.495, 4.13], [3.97, 9.96, 7.217], [3.71, 4.769, 6.399], [1.116, 0.459, 9.555], [3.738, 6.414, 8.879], [8.283, 2.685, 0.865], [5.88, 9.304, 9.093], [9.516, 9.902, 4.561], [6.576, 6.213, 10.659], [9.87, 5.55, 0.491], [9.923, 7.531, 2.312], [0.782, 7.623, 9.627], [4.202, 6.881, 0.775], [2.102, 9.829, 4.643], [8.385, 4.188, 9.208], [6.083, 0.885, 10.496], [9.08, 0.799, 9.883], [3.963, 4.249, 0.976], [3.894, 1.975, 2.598], [3.881, 2.44, 5.659], [3.152, 9.428, 1.767], [6.371, 9.213, 1.889], [3.339, 1.607, 7.95], [2.168, 7.385, 7.272], [8.28, 8.973, 10.571], [8.701, 4.438, 6.275], [4.418, 0.326, 4.527], [1.227, 4.169, 6.091], [1.97, 1.756, 4.48], [0.989, 0.608, 2.506], [3.57, 1.387, 10.537], [6.232, 2.764, 6.018], [6.949, 3.607, 3.631], [4.878, 6.729, 3.231], [3.138, 3.968, 8.992], [0.67, 2.659, 0.273], [6.167, 3.632, 10.634], [7.154, 9.631, 6.724], [9.851, 2.257, 4.568], [0.465, 9.349, 0.699], [1.648, 4.342, 2.895], [7.393, 5.833, 2.269], [6.362, 7.224, 7.859], [8.9, 1.603, 7.139], [0.841, 0.638, 6.492], [9.876, 5.882, 4.272], [9.237, 4.115, 2.602], [9.737, 9.313, 8.07], [8.687, 7.248, 6.667], [4.302, 4.241, 3.805], [0.399, 7.862, 5.664], [3.407, 9.153, 9.572], [8.872, 6.961, 9.07], [6.569, 5.714, 5.731], [5.996, 1.479, 8.101], [4.465, 7.691, 5.942], [6.378, 1.524, 2.235]]}}, "structure_relaxed_by_dft": {"cubic_cell_side_angstrom": 10.649, "positions_angstrom": {"Hf": [[4.438, 8.068, 7.976], [2.521, 3.703, 4.613], [7.861, 5.305, 4.245], [4.976, 2.331, 0.957], [0.24, 0.533, 4.421], [5.428, 2.232, 4.122], [4.779, 3.148, 7.345], [3.326, 5.638, 2.335], [10.535, 7.399, 7.63], [2.008, 2.309, 9.526], [2.976, 0.651, 6.068], [7.383, 10.537, 0.955], [2.433, 7.893, 5.313], [10.149, 3.191, 6.393], [8.31, 2.271, 2.925], [7.614, 5.522, 7.653], [2.322, 5.346, 7.689], [9.862, 7.708, 0.221], [2.994, 0.227, 3.004], [7.712, 8.623, 8.472], [4.552, 0.201, 9.095], [9.458, 7.936, 4.318], [4.879, 5.257, 10.08], [10.632, 0.669, 0.718], [10.286, 0.523, 8.205], [2.322, 8.254, 0.335], [6.045, 7.282, 1.779], [0.044, 5.496, 2.458], [7.167, 0.934, 6.392], [7.937, 4.636, 0.693]], "Mg": [[10.291, 4.227, 9.571], [4.711, 5.829, 5.022], [7.518, 2.289, 9.599], [6.609, 7.828, 5.781]], "O": [[0.326, 5.42, 8.102], [1.678, 6.591, 1.491], [2.546, 6.255, 4.294], [0.332, 2.709, 8.269], [7.257, 1.122, 4.453], [9.019, 0.471, 2.033], [5.833, 4.613, 8.253], [7.548, 7.475, 4.096], [3.957, 9.935, 7.194], [3.704, 4.761, 6.371], [1.12, 0.461, 9.537], [3.724, 6.404, 8.863], [8.266, 2.66, 0.858], [5.86, 9.281, 9.075], [9.48, 9.878, 4.588], [6.573, 6.21, 10.628], [9.843, 5.536, 0.489], [9.9, 7.52, 2.323], [0.786, 7.58, 9.598], [4.194, 6.862, 0.767], [2.094, 9.811, 4.63], [8.363, 4.174, 9.174], [6.056, 0.886, 10.463], [9.037, 0.77, 9.863], [3.951, 4.229, 0.963], [3.891, 1.971, 2.604], [3.87, 2.433, 5.65], [3.125, 9.391, 1.759], [6.349, 9.213, 1.877], [3.309, 1.602, 7.94], [2.166, 7.357, 7.244], [8.249, 8.937, 10.559], [8.673, 4.427, 6.247], [4.421, 0.319, 4.532], [1.237, 4.139, 6.087], [1.973, 1.74, 4.461], [1.005, 0.59, 2.491], [3.554, 1.384, 10.521], [6.215, 2.779, 5.999], [6.926, 3.6, 3.608], [4.86, 6.713, 3.219], [3.154, 3.956, 8.956], [0.663, 2.651, 0.291], [6.155, 3.621, 10.602], [7.144, 9.614, 6.722], [9.835, 2.257, 4.559], [0.462, 9.316, 0.685], [1.644, 4.323, 2.88], [7.359, 5.805, 2.264], [6.354, 7.214, 7.829], [8.87, 1.604, 7.135], [0.827, 0.647, 6.47], [9.857, 5.867, 4.274], [9.21, 4.107, 2.601], [9.724, 9.282, 8.065], [8.687, 7.235, 6.591], [4.296, 4.234, 3.792], [0.416, 7.861, 5.646], [3.397, 9.136, 9.542], [8.849, 6.936, 9.012], [6.545, 5.702, 5.719], [5.964, 1.481, 8.077], [4.454, 7.673, 5.919], [6.374, 1.515, 2.226]]}}, "run_times": ["melt and quench on the learned potential PET-MAD-S 1.6 (with VASP's single points, to correct its pressure), 6 runs (98 to 101 atoms): 4,828 to 11,473 s each on 4 vCPUs (AMD EPYC).", "r²SCAN+rVV10 relaxation in VASP, 6 runs (98 to 101 atoms): 260 to 1,437 s each on 16 vCPUs (AMD EPYC, Intel Xeon).", "r²SCAN response to a field in VASP, 4 runs (98 to 101 atoms): 741 to 1,933 s each on 16 vCPUs (AMD EPYC, Intel Xeon).", "r²SCAN+rVV10 force constants in VASP, 4 runs (98 to 101 atoms): 508 to 919 s each on 16 vCPUs (AMD EPYC).", "r²SCAN+rVV10 elastic constants in VASP, 6 runs (98 to 101 atoms): 874 to 1,137 s each on 16 vCPUs (AMD EPYC, Intel Xeon).", "HSE06 levels in VASP, 4 runs (98 to 101 atoms): 220 to 315 s each on 16 vCPUs (AMD EPYC).", "r²SCAN optical spectrum in VASP, 4 runs (98 to 101 atoms): 476 to 758 s each on 16 vCPUs (AMD EPYC)."]}